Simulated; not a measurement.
{"formula": "CaAg2Au4Ge", "space_group": "R-3m", "property": "optical response and colour of a metal", "method": {"name": "r²SCAN", "program": "dft", "known_error": "In our tests on 21 metals, its reflectance near 633 nm missed the measured one by 4 percentage points in the median, but by 19 to 28 in copper, TiN and AuAl₂, and in an earlier test by 38 in VN."}, "notes": ["The spectrum is that of independent particles, without local fields or spin–orbit coupling. The free electrons' damping isn't calculated, but taken as 0.1 eV. The transitions between bands are smeared by 0.1 eV, and their lifetimes, which would smooth peaks and dips, are left out.", "A reflectance is a flat surface's at normal incidence, and the colour is that of its mirror reflection in daylight. They and ε are means over polarisations. The film is free-standing and has that mean ε, and the sunlight is AM1.5G. The sphere is far smaller than the wavelength, and a value for a range is a mean over photon energy. The dip is the lowest clear local minimum from 390 to 750 nm, and its place is only rough.", "r²SCAN puts the filled d bands of Ag and Au too high, so any transitions from them begin too low, in a true metal by some tenths of an eV.", "The lowest plasmon is taken as the first energy at which ε₁ rises through zero with an ε₂ under 2, or under 5 if that zero is sharp. The strongest peak of energy loss can lie far higher. Over 8 eV ε₁ often grazes zero, so the plasmon can be many eV wide, and another zero could have counted. Its energy hasn't been tested against measurement."], "values": {"unscreened_plasma_energy_of_free_electrons_eV": 5.32, "least_unscreened_plasma_energy_over_polarisations_eV": 5.13, "polarisation_of_plasmon_and_onset": "none, as they are those of the mean ε", "lowest_plasmon_eV": 11.21, "interband_onset_eV": null, "reflectance_percent": {"450 nm": 71, "550 nm": 67, "633 nm": 71, "650 nm": 72}, "permittivity_at_633_nm": {"ε1": -15, "ε2": 21}, "dip_in_reflectance": {"wavelength_nm": 520, "reflectance_percent": 66}, "interband_ε2": {"0.5 eV": 43, "0.75 eV": 48, "1 eV": 42, "1.25 eV": 45, "1.5 eV": 39, "2 eV": 20, "3 eV": 6.9, "5 eV": 4.6}, "plasmonic_quality_−ε1/ε2_at_633_nm": 0.71, "colour_CIELAB": {"L*": 86, "a*": 3, "b*": -2, "C*": 4}, "sunlight_absorbed_by_an_opaque_piece_percent": 30, "daylight_through_a_10_nm_film_percent": 21, "width_of_hyperbolic_range_eV": 0.0, "absorption_of_a_small_sphere_in_water_um2_per_um3": {"400 to 700 nm": 16, "700 to 1350 nm": 3.2}, "mean_interband_ε2_from_800_to_2500_nm": 45}, "structure": {"cell": {"a": 4.776, "c": 22.931}, "sites": [["Ca", "3a", 0, 0, 0], ["Ag", "6c", 0, 0, 0.2586], ["Au", "6c", 0, 0, 0.1332], ["Au", "6c", 0, 0, 0.3863], ["Ge", "3b", 0, 0, 0.5]], "relaxed_in": "r²SCAN", "starting_structure": "a calculated one from the Alexandria database"}, "ground_state": {"method": "r²SCAN", "program": "dft", "energy_above_hull_meV_per_atom": 140, "magnetic_order": "none"}, "notes_on_the_results": {"notes": ["The free electrons' plasma energy is 5.32 eV (5.1 across c and 5.7 along c). With the transitions between bands, the lowest plasmon lies at 11.21 eV, where the mean ε₁ rises through zero and ε₂, with the free electrons' part, is 1.5.", "The mean ε₂ of the transitions between bands is already over 1 at 0.3 eV, the lowest energy that is looked at, so no onset is given. A clear window, in which it stays under 1 just above the plasmon, is looked for only where the plasmon lies under 5 eV.", "At 633 nm, depending on the polarisation, it reflects 70% across c and 72% along c, a contrast of 2 points.", "The absorption of a small sphere of it in water has no strong, clear peak between 0.5 and 5 eV, but rises to 83 μm² per μm³ by 5 eV. The sphere's plasmon needs ε₁ near −3.5 and a small ε₂.", "From 1.06 eV to 1.38 eV, ε₁ is negative for one polarisation and positive for another, and that is the widest of several such stretches. But to count as hyperbolic it has to be larger in size than ε₂ in both, and no such range is 0.05 eV wide. Within that stretch it comes nearest at 1.16 eV, where ε is 2.5 + 40i across c and −21 + 56i along c."]}, "run_times": {"this_property": ["r²SCAN single point with independent-particle optics (8 atoms, 500 k-points, 120 bands, k·p interpolation between the k-points): 95 s on 4 vCPUs (Intel Xeon)."]}}